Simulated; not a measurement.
{"formula": "Zn2MnBr8", "space_group": "C2/m", "property": "relaxed structure and formation energy", "method": {"name": "r²SCAN+U+rVV10 (U = 1.7 eV on Mn)", "program": "dft", "known_error": "On oxides and halides with a U in our tests, it missed measured formation enthalpies by 0.03 eV per atom and volumes by 2% on average. Its competing phases and elements may have used any of our builds. Put on one zero, their energies agreed within 0.13 meV per atom in nine of ten, but about one magnetic run in fifty ended in another state."}, "notes": ["A learned potential took the relaxation's first steps, and DFT finished it. No distortion of lower symmetry was looked for, except any that an order of spins or orbitals brings, so the crystal may be unstable against one.", "The hull is built from a list of measured and predicted phases of these elements, in the same method. Most of those were relaxed by a learned potential and then loosely by DFT, which in a few left the potential's cell as it was.", "The energies of the metals with a U, and of O₂, F₂ and Cl₂, each have a shift that is fitted to measured formation enthalpies.", "A label such as Br1 counts that element's sites, in the structure's order.", "The formation energy is relative to hcp Zn, Mn's fitted energy and solid Br₂.", "Our list of phases has no other structure of this formula, so none was compared.", "In our tests on five chlorides and bromides, the gap in r²SCAN with a U was up to 1.5 eV too narrow.", "r²SCAN+U+rVV10 can choose the wrong magnetic order, or give one to a crystal that really has none."], "caution": "Some of these results are doubtful; see the notes after them.", "structure": {"cell": {"a": 13.39, "b": 7.474, "c": 6.269, "beta": 91.84}, "sites": [["Zn", "4i", 0.1654, 0, 0.4291], ["Mn", "2a", 0, 0, 0], ["Br", "4i", 0.1659, 0, 0.814], ["Br", "4i", 0.3348, 0, 0.3518], ["Br", "8j", 0.0708, 0.2385, 0.2462]], "relaxed_in": "r²SCAN+U+rVV10 (U = 1.7 eV on Mn)", "before_relaxation": {"source": "a calculated one from the Alexandria database", "space_group": "C2/m", "cell": {"a": 14.176, "b": 8.182, "c": 6.367, "beta": 93.76}, "sites": [["Zn", "4i", 0.1629, 0, 0.434], ["Mn", "2a", 0, 0, 0], ["Br", "4i", 0.1524, 0, 0.8198], ["Br", "4i", 0.3258, 0, 0.395], ["Br", "8j", 0.0675, 0.2153, 0.2406]]}}, "values": {"formation_energy_eV_per_atom": -0.783, "energy_above_hull_meV_per_atom": 112, "band_gap_eV": 0.18, "gap_is_direct": false, "least_direct_gap_eV": 0.31, "density_g_per_cm3": 4.37, "volume_Å3_per_atom": 28.5, "magnetic_order": "ferromagnetic", "kind_of_order_is_decided_in_this_method": true, "net_moment_μB_per_formula_unit": 3.0, "dimensions_of_bonding": 1, "is_polar": false, "nearest_neighbours_Å": {"Zn–Br": 2.33, "Mn–Br": 2.52}, "neighbours": {"Zn": "4 Br (1 at 2.33, 1 at 2.41 and 2 at 2.45 Å) [ZnBr₄ tetrahedron, angles 93 to 117°]", "Mn": "6 Br (4 at 2.52 and 2 at 2.54 Å) [MnBr₆ octahedron]", "Br1": "1 Zn at 2.41 Å and 1 Mn at 2.54 Å (Zn–Br–Mn 119°)", "Br2": "1 Zn at 2.33 Å", "Br3": "1 Zn at 2.45 Å and 1 Mn at 2.52 Å (Zn–Br–Mn 87°)"}, "shortest_distances_of_other_pairs_Å": {"Zn–Mn": 3.43}, "lowest_mixture_of_other_formulas": [{"formula": "ZnBr2", "space_group": "I4_1/acd", "share_of_atoms": 0.545, "formation_energy_eV_per_atom": -1.011, "structure_is_from": "the Materials Project"}, {"formula": "MnBr2", "space_group": "P-3m1", "share_of_atoms": 0.273, "formation_energy_eV_per_atom": -1.259, "structure_is_from": "the Materials Project"}, {"formula": "Br2", "share_of_atoms": 0.182}], "energy_above_that_mixture_meV_per_atom": 112}, "notes_on_the_results": {"notes": ["Through its 4 Br, Zn shares an edge with 1 Mn, and a corner with 1 Mn. Through its 6 Br, Mn shares edges with 2 Zn, and corners with 2 Zn.", "The strongest bonds, judged by their lengths, form chains, and the shortest contact between those is Br–Br at 3.40 Å.", "Occupations of the d shells' natural orbitals, out of 1 for each spin, with U = 1.7 eV on Mn: Mn, majority 1.00 × 3, 0.83, 0.82 and minority 0.23, 0.21, 0.06, 0.05, 0.04.", "The electrons with a U may settle in several states, and this is the lowest that a search found in this cell.", "The band gap is indirect, from a point near k = (0.22, 0, 0) to a point near k = (0, 0.52, 0). Both edges of the gap belong to the majority spin. The least direct gap within one spin lies at a point near k = (0.3, 0, 0.11). Here k is in the reciprocal axes of the conventional cell."]}, "run_times": {"relaxation_and_ground_state": ["The learned potential PET-OMat, first guess at the structure, which DFT may not use (11 atoms): 16 s on 4 vCPUs (Intel Xeon).", "r²SCAN+U+rVV10 single point, 7 runs (11 atoms, spin-polarised): from 15 s (18 k-points, light settings) to 27 s (30 k-points) on 4 vCPUs (Intel Xeon), summing to 2.3 min.", "r²SCAN+U+rVV10 single point, 15 runs (spin-polarised): from 6 s (11 atoms, 64 k-points, light settings) to 25 s (44 atoms, 16 k-points, light settings) on 16 vCPUs, summing to 3.8 min.", "r²SCAN+U+rVV10 relaxation, 4 runs (spin-polarised): from 11 s (11 atoms, 120 k-points, 2 steps) to 40 s (11 atoms, 48 k-points, 9 steps) on 16 vCPUs (Intel Xeon), summing to 92 s.", "r²SCAN+U+rVV10 search for the lowest filling of the orbitals (11 atoms, 9 k-points, spin-polarised, light settings): 30 s on 4 vCPUs (Intel Xeon).", "r²SCAN+U+rVV10 single point with band energies, 3 runs (11 atoms, 120 k-points, spin-polarised): from 18 s (bands at 39 k-points) to 29 s (bands at 123 k-points) on 16 vCPUs (Intel Xeon), summing to 66 s.", "Together these used 1.9 vCPU-hours."]}}